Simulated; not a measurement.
{"formula": "ZnTiF6·6H2O", "space_group": "R-3", "property": "lattice thermal conductivity", "of": {"temperature_K": 300}, "method": {"name": "the phonons' Boltzmann equation with three-phonon, four-phonon and isotope scattering, and wave-like tunnelling between branches, on forces from r²SCAN+rVV10", "program": "The DFT code, phono3py 4.13 and FourPhonon 1.3, with our own scripts for the force constants", "known_error": "In our tests near 300 K, some in PBEsol, crystals that were too anharmonic for this method or had imaginary modes came out at 0.3 to 4 times the measured value."}, "notes": ["Wavevectors q are in the reciprocal axes of the conventional cell.", "The remaining notes are on the crystal's structure and ground state.", "In a wide-gap oxide of Ti, V, Nb, Ta, Mo or W, the gap in r²SCAN+rVV10 is typically 0 to 15% below the measured edge of absorption, by our tests."], "caution": "Some of these results are doubtful; see the notes after them.", "structure": {"cell": {"a": 9.463, "c": 9.656}, "sites": [["Zn", "3a", 0, 0, 0], ["Ti", "3b", 0, 0, 0.5], ["O", "18f", -0.0034, 0.18, 0.1202], ["H", "18f", 0.0367, 0.8407, 0.7832], ["H", "18f", 0.0906, 0.289, 0.1113], ["F", "18f", 0.1011, 0.9147, 0.6116]], "relaxed_in": "r²SCAN+rVV10", "starting_structure": "a measured one from the Crystallography Open Database"}, "values": {"conductivity_W_per_m_K": null}, "ground_state": {"method": "r²SCAN+rVV10", "program": "dft", "energy_above_hull_meV_per_atom": 0, "magnetic_order": "none"}, "notes_on_the_results": {"notes": ["The conductivity isn't settled, since at 300 K the calculated widths of its phonons are on average 47.1% of their frequencies, counting none as over 100%, and we trust this perturbation theory only up to 8%. Without four-phonon scattering, whose calculated rates are unsure once they are so high, the mean width would be 10.9%. The fitted force constants give no imaginary phonon.", "Much of the heat would pass by tunnelling between modes, which this method overestimates in a crystal of weakly bound layers, chains or molecules. The solution itself came to 2.24 W/(m K), as a mean over directions. That and the figures below may be far off, and count as no values. In our tests, crystals that were too anharmonic mostly came out at 0.4 to 0.9 times their measured conductivities, but CuI at 4 times. The force constants were fitted to the forces in 54 randomly displaced supercells, with Born charges found by perturbation theory with r²SCAN.", "By direction, the solution came to 2.09 W/(m K) in the plane of a and b, and 2.53 along c. The lowest isn't settled, since much of it is tunnelling between modes, which this method overestimates across weakly bound layers or chains.", "The heat capacity is 2.55 MJ/(m³ K). In displacements as large as classical thermal motion's, the cubic forces are 22% of the harmonic ones. The strongest bonds set that figure, which says little of a loosely held atom. Over all the modes, most of which carry little heat, the phonons' widths are on average 47.1% of their frequencies, and would be 10.9% without four-phonon scattering. Four-phonon collisions make 58% of the scattering of those that carry the heat.", "Half of the heat is carried by phonons below 62 cm⁻¹, and nine tenths below 199, in a spectrum that reaches 3689 and whose widest gap runs from 1619 to 3558. Half is carried by free paths of over 0.62 nm, in modes that hold 2.2% of the heat capacity. Half is carried by phonons that are faster than 1.6 km/s, and half by those that live longer than 0.43 ps. These medians follow whichever modes still carry the heat, so more scattering can raise them.", "By frequency, in steps of 50 cm⁻¹ from zero, the shares of the heat are 43, 25, 16, 6, 4 and 3%, with 3% above 300. By branch, counted from the lowest at each wavevector, the first 6 carry 18, 16, 15, 8, 3 and 2%, and the other 72 together 38%.", "These are the 8 modes with the largest shares of the heat on this mesh of 375 wavevectors, each with its number of equivalent wavevectors, its frequency, speed and lifetime, and their joint share: branch 1 at q = (1/5, 0, 0), ×6, 13 cm⁻¹, 1.9 km/s, 4.8 ps, 6.3%; branch 2 at q = (1/5, 0, 0), ×6, 17 cm⁻¹, 2.1 km/s, 2.4 ps, 4.0%; branch 1 at q = (0, 1/5, 1/5), ×6, 15 cm⁻¹, 1.6 km/s, 4.0 ps, 3.3%; branch 1 at q = (0, 0, 1/5), ×2, 15 cm⁻¹, 2.1 km/s, 5.3 ps, 2.7%; branch 2 at q = (0, 0, 1/5), ×2, 15 cm⁻¹, 2.1 km/s, 5.3 ps, 2.7%; branch 2 at q = (1/5, 0, 1/5), ×6, 25 cm⁻¹, 2.4 km/s, 1.3 ps, 2.4%; branch 3 at q = (1/5, 0, 1/5), ×6, 29 cm⁻¹, 2.4 km/s, 1.3 ps, 2.2%; branch 2 at q = (0, 1/5, 1/5), ×6, 27 cm⁻¹, 2.3 km/s, 0.84 ps, 1.4%. The modes nearest Γ also stand for the longer waves that the mesh misses, so their shares, and those of the lowest frequencies, depend on the mesh. The four-phonon rates are sampled at random, so the lifetime and share of a mode that is scattered mostly that way can be far off.", "It would be 15% higher without four-phonon scattering, the same with one isotope of each element, and the same by relaxation times. Tunnelling between modes gives 94% of it, or 2.1 W/(m K), which is left out of the shares of the heat above. In grains of 100 nm, whose walls scatter every phonon, it is 2.24 W/(m K), or 100% as much. That includes 2.1 W/(m K) of tunnelling, which was calculated again with the walls' scattering added to the modes' widths. Of the heat in those grains, tunnelling aside, half is carried below 63 cm⁻¹ and nine tenths below 204, and the lowest three branches carry 48%. Tunnelling isn't calculated again for the mean values without four-phonon scattering and with one isotope of each element, but is held at 2.1 W/(m K).", "By the fitted force constants, the lowest optical mode at Γ is 61 cm⁻¹, moving the atoms mostly perpendicular to c, with 88% of its kinetic energy on F and 10% on O; and the lowest mode of the waves that double the cell, at q = (0, 1/2, 1), is 18 cm⁻¹, moving the atoms mostly perpendicular to c, with 84% of its kinetic energy on F and 13% on O. Under 40 cm⁻¹ the fit can be off by tens of cm⁻¹, and can hide a weak instability. A mode can be low because its atoms are heavy, so these shares needn't show which atom is held most loosely.", "At 300 K its phonons are strongly damped. Heat then also shifts their frequencies, which is left out, and can change the value by a third or more. The widths and the four-phonon share may be too high, and the conductivity too low, since the crystal has stiff bonds, with phonons up to 3689 cm⁻¹, and where such bonds swing, as in a molecular ion, this method can overstate four-phonon scattering. Hydrogen's zero-point motion is large, and its effect on the force constants is left out. In our test, r²SCAN gave LiH 1.5 times its measured conductivity, and NaH 3 times a pressed pellet's.", "In its harmonic spectrum, by frozen waves, a mode at Γ or on the zone's boundary is too soft, beside the calculation's noise, to be sure of its frequency or that it's real.", "The remaining notes are on the crystal's structure and ground state.", "The crystal's relaxation moved far from the starting structure.", "Its volume ends 5% smaller than in the measured structure from which it began. The calculation leaves out thermal and zero-point expansion."]}, "run_times": {"this_property": ["Drawing of randomly displaced supercells: 5 s on 4 vCPUs (AMD EPYC).", "r²SCAN+rVV10 single point, 58 runs: from 4 s (78 atoms, 2×2×2 k-mesh) to 24 s (130 atoms, 2×2×2 k-mesh) on 16 vCPUs, summing to 10 min.", "r²SCAN DFPT permittivity and Born charges with their ground state (26 atoms, 54 k-points, further k-points of its own for the field's response): 18 s on 16 vCPUs (Intel Xeon).", "phono3py and FourPhonon, phonon Boltzmann transport with three-phonon scattering and randomly sampled four-phonon processes, after a fit of force constants to given forces (26 atoms, 375 three-phonon q-points): 8.4 min on 16 vCPUs (Intel Xeon).", "Together these used 5.0 vCPU-hours."]}}